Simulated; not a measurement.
{"formula": "MgCrPd6", "space_group": "P4/mmm", "property": "relaxed structure and formation energy", "method": {"name": "r²SCAN", "program": "dft", "known_error": "On magnetic metals in our tests, it missed measured formation enthalpies by 0.08 eV per atom and volumes by 2% on average. Its competing phases and elements may have used any of our builds. Put on one zero, their energies agreed within 0.13 meV per atom in nine of ten, but about one magnetic run in fifty ended in another state."}, "notes": ["A learned potential took the relaxation's first steps, and DFT finished it. No distortion of lower symmetry was looked for, except any that an order of spins or orbitals brings, so the crystal may be unstable against one.", "The hull is built from a list of measured and predicted phases of these elements, in the same method. Most of those were relaxed by a learned potential and then loosely by DFT, which in a few left the potential's cell as it was.", "In our tests the cohesive energies of 22 transition metals missed by 0.4 eV per atom on average, and a compound carries its elements' errors in proportion.", "The states at the Fermi level are averaged over about 0.1 eV.", "A label such as Pd1 counts that element's sites, in the structure's order.", "Our list of phases has no other structure of this formula, so none was compared.", "r²SCAN puts the magnetic metals Cr, Fe and Co too low in energy beside many of their compounds, so one that has been made can seem unstable, most of all where that element is among its competing phases. In our tests, the formation energies of CoSb, Co₂P, Zr₂Co, HfCo₂, FeGe, FeSi and Cr₃Si lay about 0.1 to 0.2 eV per atom above measured ones, but those of Pt's alloys with Cr or Fe (CrPt₃, FePt, FePt₃ and Fe₃Pt) lay about as far below.", "r²SCAN can give a metal moments that are too large, or that the real one lacks, and can choose the wrong order."], "values": {"formation_energy_eV_per_atom": -0.316, "energy_above_hull_meV_per_atom": 0, "cohesive_energy_eV_per_atom": 4.04, "band_gap_eV": 0.0, "states_at_fermi_level_per_eV_per_atom": 0.98, "unenhanced_sommerfeld_coefficient_mJ_per_K2_per_mol_of_atoms": 2.31, "density_g_per_cm3": 9.92, "volume_Å3_per_atom": 14.95, "magnetic_order": "antiferromagnetic", "kind_of_order_is_decided_in_this_method": true, "net_moment_μB_per_formula_unit": 0.0, "dimensions_of_bonding": 3, "is_polar": false, "nearest_neighbours_Å": {"Cr–Pd": 2.74, "Pd–Pd": 2.74, "Mg–Pd": 2.76}, "neighbours": {"Mg": "12 Pd (4 at 2.76 and 8 at 2.79 Å) [cuboctahedron]", "Cr": "12 Pd (8 at 2.74 and 4 at 2.76 Å) [cuboctahedron]", "Pd1": "4 Mg at 2.76 Å and 8 Pd at 2.79 Å [cuboctahedron]", "Pd2": "8 Pd at 2.74 Å and 4 Cr at 2.76 Å [cuboctahedron]", "Pd3": "2 Cr at 2.74 Å, 8 Pd (2 at 2.74, 4 at 2.76 and 2 at 2.79 Å) and 2 Mg at 2.79 Å [cuboctahedron]"}, "shortest_distances_of_other_pairs_Å": {"Mg–Mg": 3.91, "Cr–Cr": 3.91, "Mg–Cr": 3.92}, "lowest_mixture_of_other_formulas": [{"formula": "CrPd3", "space_group": "Pm-3m", "share_of_atoms": 0.5, "formation_energy_eV_per_atom": -0.161, "structure_is_from": "the Materials Project"}, {"formula": "MgPd3", "space_group": "I4/mmm", "share_of_atoms": 0.5, "formation_energy_eV_per_atom": -0.471, "structure_is_from": "the Materials Project"}], "energy_above_that_mixture_meV_per_atom": 0}, "structure": {"cell": {"a": 3.907, "c": 7.838}, "sites": [["Mg", "1a", 0, 0, 0], ["Cr", "1b", 0, 0, 0.5], ["Pd", "1c", 0.5, 0.5, 0], ["Pd", "1d", 0.5, 0.5, 0.5], ["Pd", "4i", 0, 0.5, 0.2542]], "relaxed_in": "r²SCAN", "before_relaxation": {"source": "a calculated one from the Alexandria database", "space_group": "P4/mmm", "cell": {"a": 3.929, "c": 7.916}, "sites": [["Mg", "1a", 0, 0, 0], ["Cr", "1b", 0, 0, 0.5], ["Pd", "1c", 0.5, 0.5, 0], ["Pd", "1d", 0.5, 0.5, 0.5], ["Pd", "4i", 0, 0.5, 0.2564]]}}, "notes_on_the_results": {"notes": ["The formation energy is relative to hcp Mg, antiferromagnetic bcc Cr and fcc Pd (ferromagnetic in r²SCAN, unlike the real metal; the moments lower that metal by about 10 meV per Pd atom)."]}, "run_times": {"relaxation_and_ground_state": ["The learned potential PET-OMat, first guess at the structure, which DFT may not use (8 atoms): 10 s on 4 vCPUs (AMD EPYC).", "r²SCAN single point, 9 runs (spin-polarised): from 10 s (8 atoms, 64 k-points) to 36 s (16 atoms, 196 k-points, light settings) on 4 vCPUs (AMD EPYC), summing to 3.4 min.", "r²SCAN single point, 3 runs (16 atoms, spin-polarised): from 15 s (192 k-points, light settings) to 20 s (392 k-points) on 16 vCPUs (AMD EPYC), summing to 52 s.", "r²SCAN relaxation, 3 runs (spin-polarised): from 13 s (8 atoms, 294 k-points, 6 steps) to 30 s (16 atoms, 392 k-points, 5 steps) on 16 vCPUs (AMD EPYC), summing to 58 s.", "r²SCAN single point with band energies (16 atoms, 392 k-points, bands at 99 k-points, spin-polarised): 33 s on 16 vCPUs (AMD EPYC).", "Together these used 52 vCPU-minutes."]}}